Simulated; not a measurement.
{"formula": "Y4AuAsTe2", "space_group": "P2/m", "property": "plasma frequency and Fermi velocity", "method": {"name": "r²SCAN+rVV10", "program": "The DFT code and BoltzTraP2 26.3.1", "known_error": "In our tests on 28 metals, its plasma frequencies missed the measured ones by 13% in the median and were mostly too high, most of all in the magnets Fe and FeSn, at 1.7 and 2.6 times the measured."}, "notes": ["BoltzTraP2 interpolated the bands from 708 irreducible k-points. The sums over the Fermi surface are at 300 K, without spin–orbit coupling. The plasma frequency is Drude's, unscreened. All electrons are taken to have one mean free path λ, which isn't calculated. Correlations that make electrons heavier are left out."], "values": {"plasma_frequency_eV": 2.55, "rms_fermi_velocity_1e5_m_per_s": 3.26, "resistivity_times_mean_free_path_1e-16_ohm_m2": 26.5, "lowest_plasma_frequency_eV": 2.45, "highest_plasma_frequency_eV": 2.72, "resistivity_times_mean_free_path_along_best_axis_1e-16_ohm_m2": 23.3, "resistivity_times_mean_free_path_along_worst_axis_1e-16_ohm_m2": 29.8}, "structure": {"cell": {"a": 7.429, "b": 4.158, "c": 7.415, "beta": 108.69}, "sites": [["Y", "2m", 0.223, 0, 0.7367], ["Y", "2n", 0.2225, 0.5, 0.2412], ["Au", "1a", 0, 0, 0], ["As", "1f", 0, 0.5, 0.5], ["Te", "1e", 0.5, 0.5, 0], ["Te", "1g", 0.5, 0, 0.5]], "relaxed_in": "r²SCAN+rVV10", "starting_structure": "a calculated one from the Alexandria database"}, "ground_state": {"method": "r²SCAN+rVV10", "program": "dft", "energy_above_hull_meV_per_atom": 63, "magnetic_order": "none"}, "notes_on_the_results": {"notes": ["The plasma frequency is 2.72 eV at 5° from the normal to the bc plane, 2.48 at 5° from c and 2.45 along b, with a root mean square of 2.55. On their own k-mesh, these sums have 0.64 states per eV and atom at the Fermi level.", "The resistivity times λ is 23.3 × 10⁻¹⁶ Ω m² at 13° from [101], 27.3 along b and 29.8 at 13° from [10−1], with a harmonic mean of 26.5."]}, "run_times": {"this_property": ["r²SCAN+rVV10 single point with band energies, 5 runs (8 atoms, 240 k-points): from 9 s (bands at 100 k-points) to 19 s (bands at 708 k-points) on 16 vCPUs (AMD EPYC), summing to 73 s.", "BoltzTraP2, band interpolation and Boltzmann transport, 3 runs (8 atoms, 4 bands): from 2 s (100 irreducible k-points) to 4 s (708 irreducible k-points) on 4 vCPUs (Intel Xeon), summing to 8 s.", "Together these used 20 vCPU-minutes."]}}